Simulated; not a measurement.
{"formula": "Na2NpVO6", "space_group": "C2/m", "property": "Mössbauer parameters", "of": {"nucleus": "237Np"}, "method": {"name": "r²SCAN", "program": "dft", "known_error": "In our tests its isomer shifts missed 6 measured ones by 6 mm/s on average, of a range of 92."}, "notes": ["The parameters are for atoms at rest. They are calculated with harder PAW data than usual. Velocities are for the γ ray of 59.54 keV. They are calculated without the U, on the structure and in the magnetic order that r²SCAN+U gave. The coupling is eQVzz, for the ground level's tabulated quadrupole moment Q of +3886 mb (Stone, IAEA, INDC(NDS)-0833, 2021).", "The isomer shift is against NpAl₂, from the density at the nucleus by a straight line that is fitted to the measured shifts of 6 sites. So few sites, of which only one is in a metal, make the known error itself unsure. The one of Np(VI) was missed by 16 mm/s when it was left out of the fit. We haven't compared this nucleus's calculated couplings with measured ones.", "Spin–orbit coupling is left out, which can move the gradients at and beside Np. In our tests it moved some heavy elements' by next to nothing, and Bi's in Bi₂Se₃ by over half.", "The gradients are those of the magnetic state, whose order, uneven filling of the orbitals or slight distortion can give a site a gradient or an asymmetry that the structure's symmetry forbids.", "The line was fitted to shifts from −57 to +35 mm/s, so one outside that range may be further off.", "The remaining notes are on the crystal's structure and ground state.", "The ground state's moments on neptunium are the spins alone, without the orbital moments that spin–orbit coupling brings. The real moments on neptunium, and their order, may be quite different, or they may vanish.", "In our tests on oxides, the gap in r²SCAN with a U missed measured ones by 0.5 eV on average, and was about as often too wide as too narrow.", "With spin–orbit coupling a gap in r²SCAN+U is usually too narrow, so it needn't be nearer the real one than the gap without.", "r²SCAN+U can choose the wrong magnetic order, or give one to a crystal that really has none."], "caution": "The crystal's structure or ground state is in some doubt; see the notes after the results.", "structure": {"cell": {"a": 9.464, "b": 5.608, "c": 5.525, "beta": 124.75}, "sites": [["Na", "4i", 0.2527, 0, 0.7662], ["Np", "2a", 0, 0, 0], ["V", "2d", 0, 0.5, 0.5], ["O", "4i", 0.2731, 0, 0.3604], ["O", "8j", 0.0471, 0.2509, 0.7966]], "relaxed_in": "r²SCAN+U (U = 1 eV on Np and 1 eV on V)", "starting_structure": "a calculated one from the Alexandria database"}, "values": {"sites": {"Np": {"isomer_shift_mm_per_s": -61, "quadrupole_coupling_mm_per_s": null}}}, "ground_state": {"method": "r²SCAN+U", "program": "dft", "energy_above_hull_meV_per_atom": 123, "magnetic_order": "antiferromagnetic"}, "notes_on_the_results": {"notes": ["At Np the calculation gives a quadrupole coupling eQVzz of −12.33 mm/s, from Vzz = −6.30 towards a neighbouring O and η = 0.51, with Vzz in 10²¹ V/m².", "No quadrupole coupling is given as a value, since the f shell may be partly filled, and this calculation can't be relied on for which of its orbitals are filled.", "No hyperfine field is given, since at Np it usually comes mostly from the 5f electrons' orbital moment, which needs spin–orbit coupling.", "The remaining notes are on the crystal's structure and ground state.", "The electrons with a U may settle in several states, and this is the lowest that a search found in this cell."]}, "run_times": {"this_property": ["r²SCAN single point, 2 runs (20 atoms, spin-polarised): 20 s (36 k-points) and 54 s (168 k-points) on 16 vCPUs (Intel Xeon).", "r²SCAN single point with electric field gradients (20 atoms, 168 k-points, spin-polarised, 800 eV cutoff): 2.0 min on 16 vCPUs (Intel Xeon).", "Together these used 52 vCPU-minutes."]}}